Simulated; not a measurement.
{"formula": "SrCaSi", "space_group": "P-62m", "property": "relaxed structure and formation energy", "method": {"name": "r²SCAN", "program": "dft", "known_error": "On alloys and other crystals with few anions or none in our tests, it missed measured formation enthalpies by 0.05 eV per atom and volumes by 1.5% on average. Its competing phases and elements may have used any of our builds. Put on one zero, their energies agreed within 0.13 meV per atom in nine of ten, but about one magnetic run in fifty ended in another state."}, "notes": ["A learned potential took the relaxation's first steps, and DFT finished it. No distortion of lower symmetry was looked for, except any that an order of spins or orbitals brings, so the crystal may be unstable against one.", "The hull is built from a list of measured and predicted phases of these elements, in the same method. Most of those were relaxed by a learned potential and then loosely by DFT, which in a few left the potential's cell as it was.", "A label such as Si1 counts that element's sites, in the structure's order.", "The formation energy is relative to fcc Sr (ferromagnetic in r²SCAN, unlike the real metal; the moments lower that metal by about 8 meV per Sr atom), fcc Ca and diamond Si."], "caution": "Some of these results are doubtful; see the notes after them.", "structure": {"cell": {"a": 8.069, "c": 4.841}, "sites": [["Sr", "3f", 0.4188, 0, 0], ["Ca", "3g", 0.7434, 0, 0.5], ["Si", "1a", 0, 0, 0], ["Si", "2d", "1/3", "2/3", 0.5]], "relaxed_in": "r²SCAN", "before_relaxation": {"source": "a calculated one from the Open Quantum Materials Database", "space_group": "P-62m", "cell": {"a": 8.068, "c": 4.843}, "sites": [["Sr", "3f", 0.4197, 0, 0], ["Ca", "3g", 0.7447, 0, 0.5], ["Si", "1a", 0, 0, 0], ["Si", "2d", "1/3", "2/3", 0.5]]}}, "values": {"formation_energy_eV_per_atom": -0.506, "energy_above_hull_meV_per_atom": 41, "cohesive_energy_eV_per_atom": 3.35, "band_gap_eV": 0.0, "states_at_fermi_level_per_eV_per_atom": 0.006, "unenhanced_sommerfeld_coefficient_mJ_per_K2_per_mol_of_atoms": 0.015, "density_g_per_cm3": 2.84, "volume_Å3_per_atom": 30.33, "magnetic_order": "none", "dimensions_of_bonding": 3, "is_polar": false, "nearest_neighbours_Å": {"Ca–Si": 3.05, "Sr–Si": 3.38}, "neighbours": {"Sr": "5 Si (1 at 3.38 and 4 at 3.42 Å), 6 Ca (2 at 3.57 and 4 at 3.82 Å) and 4 Sr at 4.19 Å", "Ca": "4 Si (2 at 3.05 and 2 at 3.19 Å), 6 Sr (2 at 3.57 and 4 at 3.82 Å) and 2 Ca at 3.59 Å", "Si1": "6 Ca at 3.19 Å and 3 Sr at 3.38 Å", "Si2": "3 Ca at 3.05 Å and 6 Sr at 3.42 Å"}, "lowest_mixture_of_other_formulas": [{"formula": "Sr5Ca3Si4", "space_group": "Pm", "share_of_atoms": 0.667, "formation_energy_eV_per_atom": -0.522, "structure_is_from": "the Materials Project"}, {"formula": "SrCa3Si2", "space_group": "Pmc2_1", "share_of_atoms": 0.333, "formation_energy_eV_per_atom": -0.54, "structure_is_from": "Alexandria"}], "energy_above_that_mixture_meV_per_atom": 22}, "measured": ["Measured on SrCaSi (Pnma): volume 30.63 Å³/atom (diffraction)."], "notes_on_the_results": {"notes": ["The states at the Fermi level are averaged over about 0.1 eV. The mesh of k-points doesn't resolve so few, so they and the Sommerfeld coefficient are only rough.", "The crystal lies 41 meV per atom above another structure of this formula, a measured one (COD 1528697) in space group Pnma. That structure has a formation energy of −0.547 eV per atom and 30.3 Å³ per atom, and is listed with 12 atoms in its primitive cell. On its own mesh of k-points, that structure's gap is 0.7 eV in r²SCAN (a full calculation, which looks between those k-points, may find it up to 1 eV narrower, or closed).", "No moments survive from a start with parallel spins.", "Any gap is under 0.05 eV, as the valence and conduction bands touch or nearly do. They are at most 0.04 eV apart.", "Its bands, in r²SCAN, touch or overlap only slightly, and that functional can close a real gap."]}, "run_times": {"relaxation_and_ground_state": ["The learned potential PET-MAD, first guess at the structure, which DFT may not use (9 atoms): 19 s on 4 vCPUs (AMD EPYC).", "r²SCAN single point, 4 runs (9 atoms): from 13 s (200 k-points, light settings) to 26 s (360 k-points) on 4 vCPUs (Intel Xeon), summing to 77 s.", "r²SCAN relaxation (9 atoms, 200 k-points, 4 steps): 12 s on 16 vCPUs (Intel Xeon).", "r²SCAN single point with band energies, 2 runs (9 atoms, 200 k-points): 12 s (bands at 88 k-points) and 27 s (bands at 255 k-points) on 16 vCPUs (Intel Xeon).", "r²SCAN single point with band energies (9 atoms, 200 k-points, bands at 3 k-points): 18 s on 4 vCPUs (Intel Xeon).", "Together these used 21 vCPU-minutes."]}}